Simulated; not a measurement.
{"formula": "SrSn3Se4", "space_group": "Cmmm", "property": "Bader charges", "method": {"name": "r²SCAN+rVV10, with Bader's analysis of the density", "program": "our DFT code", "known_error": "In our tests on over 100 crystals, our DFT code's and VASP's mean charges of an element differed by 0.01 e in the median, and by about 0.3 e at most, in perchlorates, where our DFT code's match a calculation with all the electrons."}, "notes": ["Sites are numbered by element in the order of the structure's list, and are given only where an element's atoms differ by 0.05 e or more.", "A Bader charge is not an oxidation state: in a salt it's usually smaller, and in an alloy it also counts how the atoms share the space.", "Our own script averages the atoms' charges, and gives any maximum of the density on a bond between two like atoms of a non-metal or metalloid to those atoms.", "Electrons between the atoms, as in an electride, count as an atom's unless the density has a maximum there.", "The values leave out spin–orbit coupling.", "The remaining notes are on the crystal's structure and ground state.", "The ground state's two gaps alone don't show whether spin–orbit coupling has inverted the bands."], "caution": "The crystal's structure or ground state is in some doubt; see the notes after the results.", "values": {"mean_charges_e": {"Sr": 1.48, "Sn": 0.93, "Se": -1.07}, "charges_of_unlike_sites_e": {"Sn1": 0.99, "Sn2": 0.9, "Se1": -1.11, "Se2": -1.02}, "mean_basin_volumes_Å3": {"Sr": 19.0, "Sn": 24.2, "Se": 33.1}}, "structure": {"cell": {"a": 8.596, "b": 12.148, "c": 4.289}, "sites": [["Sr", "2a", 0, 0, 0], ["Sn", "2b", 0.5, 0, 0], ["Sn", "4f", 0.25, 0.25, 0.5], ["Se", "4h", 0.2542, 0, 0.5], ["Se", "4i", 0, 0.2523, 0]], "relaxed_in": "r²SCAN+rVV10", "starting_structure": "a calculated one from the Alexandria database"}, "ground_state": {"method": "r²SCAN+rVV10", "program": "our DFT code", "energy_above_hull_meV_per_atom": 63, "magnetic_order": "none"}, "notes_on_the_results": {"notes": ["The remaining notes are on the crystal's structure and ground state.", "Another structure of this formula, one from OQMD in space group Pm, lies 32 meV per atom below the crystal.", "The ground state's bands, in r²SCAN+rVV10, touch or overlap only slightly, and that functional can close a real gap."]}, "run_times": {"this_property": ["Our DFT code, r²SCAN+rVV10 single point with Bader charges (8 atoms, 384 k-points): 30 s on 4 vCPUs (AMD EPYC)."]}}